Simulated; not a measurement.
{"formula": "K2Hg3Sn2S8", "space_group": "Aea2", "property": "a calculation that gave no result", "of": "the gap in a hybrid that is tuned to an exact condition in this crystal", "method": {"name": "an optimally tuned hybrid, starting from the crystal as relaxed in r²SCAN+rVV10", "program": "Our DFT code; Quantum ESPRESSO 7.5 and the patched development version 8.0dev_s227 for the tuning; Wannier90 4.0.3", "in_general": "It is a PBE-based variant of Wing et al.'s hybrid (arXiv:2012.03278). Exact exchange has a share 1/ε∞ at long range. At short range it is tuned until removing an electron from a valence Wannier function costs its level's depth. Elements beyond Ni bring spin–orbit coupling. On 16 simple solids' measured cells, ours missed measured gaps by 0.13 eV on average, 0.4 at worst, allowing for omitted zero-point motion. Quantum ESPRESSO gives the energies, Wannier90 the function, pydefect the images' term and our DFT code the bands. Our own scripts find the share and the function's level and spread, and take spin–orbit coupling and off-mesh edges from a simpler hybrid."}, "notes": ["Its times may leave out other runs that it had begun."], "structure": {"cell": {"a": 19.596, "b": 9.959, "c": 8.32}, "sites": [["K", "8b", 0.1203, 0.213, 0], ["Hg", "4a", 0, 0, 0.3497], ["Hg", "8b", 0.2448, 0.4648, 0.1837], ["Sn", "8b", 0.1315, 0.2188, 0.5017], ["S", "8b", 0.0275, 0.2308, 0.3432], ["S", "8b", 0.124, 0.0163, 0.6608], ["S", "8b", 0.1331, 0.4212, 0.6614], ["S", "8b", 0.2308, 0.2158, 0.343]], "relaxed_in": "r²SCAN+rVV10", "starting_structure": "a measured one from the Crystallography Open Database"}, "notes_on_the_results": {"notes": ["The electrons did not reach self-consistency in the tuning's supercell."]}, "run_times": {"this_calculation": ["Quantum ESPRESSO and Wannier90, range-separated hybrid ΔSCF removal energy of a Wannier function, from a neutral and a charged supercell (90 atoms, 1 k-point, reduced cutoffs): 1.7 h on 16 vCPUs (Intel Xeon).", "pydefect, image-charge correction: 2 s on 4 vCPUs (Intel Xeon).", "Quantum ESPRESSO and Wannier90, range-separated hybrid ΔSCF removal energy of a Wannier function, from a neutral and a charged supercell, with its SCF unconverged, 2 runs (reduced cutoffs): 1.9 to 2.0 h each on 16 vCPUs (Intel Xeon)."]}}